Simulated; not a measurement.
{"material": "monolayer GeSe on Ta(110)", "family": "contacts to monolayer semiconductors", "design": {"channel": "GeSe", "contact": "Ta", "face": null}, "system": "monolayer GeSe on Ta(110)", "channel": "GeSe", "contact": "Ta", "contact_structure": "bcc", "contact_face": "(110)", "method": "One unstrained sheet on a slab of the contact, relaxed in r²SCAN+rVV10 by our DFT code, with 0.1 eV of Gaussian smearing, from a structure that the learned potential PET-MAD had chosen and relaxed. The free sheet's HSE06 band edges, with spin–orbit shifts from r²SCAN in VASP, are placed by the electrostatic potential at the sheet's innermost atoms. The values are the cells' weighted mean.", "check_against_measurements": {"summary": "Against published spectra of 18 monolayers on clean conductors (such as those of Bruix et al.), hole barriers were 0.20 eV off (root mean square, and 0.64 at worst), and the change from one channel to another 0.13 eV off, while three monolayer transistors' electron barriers (Xing et al. and Liu et al.) were 0.16 to 0.63 eV under the calculated ones. The change from one contact to another is much less sure: in those spectra it was 0.23 eV off, no better than predicting no change (0.20), and in devices, mostly of thicker flakes that were calculated as one sheet, it was 0.34 eV off against 0.42, a gain that rests on one laboratory's series, with only 5 of 14 large calculated changes measured at half their size or more. One more measured contact gave no result, as its relaxation didn't settle. A later comparison, with one spectrum each of MoSSe, WSSe, PtTe₂, phosphorene, arsenene and PbI₂ (such as that of Sakano et al.), was worse: their hole barriers were 0.38 eV off (0.73 for phosphorene), and a change of channel 0.41 eV, against 0.73 for predicting none. Beyond those, only the dichalcogenides of Mo and W, PtSe₂, InSe and GaSe were compared. The other properties, the metallic compounds and most of the other contacts weren't.", "properties": {"electron barrier": {"bar": "missed, with an error of 0.23 eV in a change of contact in spectra, against 0.20 for predicting no change, though it met the bar in devices and, over all the spectra, for a change of channel", "least_change_taken_as_resolved": "0.45 eV"}, "hole barrier": {"bar": "missed, with an error of 0.23 eV in a change of contact in spectra, against 0.20 for predicting no change, though it met the bar in devices and, over all the spectra, for a change of channel", "least_change_taken_as_resolved": "0.45 eV"}}, "failed": {"a barrier's change between two contacts, against spectra": "an error in a change of 0.23 eV, against a bar of 0.40 and 0.20 for predicting no change, though it beat that against devices"}}, "limits": "This is an ideal, clean and static contact to an undoped sheet, unlike a metal that is evaporated straight onto one. The free sheet's edges are moved rigidly, which leaves out the contact's screening of the gap and the mixing of their states. Barriers read from transistors can be far lower. Only pure Fe, Co and Ni have spin, and no charge density wave is looked for, though a contact's free top layer can relax into one. The sheet can shift one thin slab's work function by up to about 0.3 eV.", "caution": "Some of these results are doubtful; see the notes after them.", "definitions": "The electron barrier is the sheet's conduction edge less the Fermi level, and the hole barrier the Fermi level less its valence edge. The spacing is between the two facing planes of atoms. The work of separation parts the two without letting either relax.", "free_sheet": {"structure": "puckered", "lattice_A": [3.768, 4.628], "ionisation_energy_eV": 5.114, "electron_affinity_eV": 3.244}, "values": {"electron_barrier_eV": 1.127, "hole_barrier_eV": 0.743, "work_function_of_slab_underside_eV": 4.963, "vacuum_level_change_on_adding_sheet_eV": 0.291, "rigid_work_of_separation_J_per_m2": 4.616, "spacing_between_outer_planes_A": 2.048}, "cells": [{"contact_thickness": "4 planes", "contact_strains": [0.0004, -0.0071], "area_A2": 122.07, "weight": 0.5, "values": {"electron_barrier_eV": 1.081, "hole_barrier_eV": 0.79, "work_function_of_slab_underside_eV": 4.962, "vacuum_level_change_on_adding_sheet_eV": 0.249, "rigid_work_of_separation_J_per_m2": 4.648, "spacing_between_outer_planes_A": 2.039}, "largest_force_eV_per_A": 0.073, "structure_from_learned_potential": {"cell_A": [[0.0, 4.628, 0.0], [-26.378, 0.0, 0.0], [0.0, 0.0, 27.288]], "symbols": ["Ge", "Ge", "Se", "Se", "Ge", "Ge", "Se", "Se", "Ge", "Ge", "Se", "Se", "Ge", "Ge", "Se", "Se", "Ge", "Ge", "Se", "Se", "Ge", "Ge", "Se", "Se", "Ge", "Ge", "Se", "Se", "Ta", "Ta", "Ta", "Ta", "Ta", "Ta", "Ta", "Ta", "Ta", "Ta", "Ta", "Ta", "Ta", "Ta", "Ta", "Ta", "Ta", "Ta", "Ta", "Ta", "Ta", "Ta", "Ta", "Ta", "Ta", "Ta", "Ta", "Ta", "Ta", "Ta", "Ta", "Ta", "Ta", "Ta", "Ta", "Ta", "Ta", "Ta", "Ta", "Ta", "Ta", "Ta", "Ta", "Ta", "Ta", "Ta", "Ta", "Ta", "Ta", "Ta", "Ta", "Ta", "Ta", "Ta", "Ta", "Ta", "Ta", "Ta", "Ta", "Ta", "Ta", "Ta", "Ta", "Ta"], "positions_A": [[-22.992, 1.952, 16.119], [-19.484, 6.921, 18.62], [-21.296, 5.459, 19.308], [-21.336, 4.192, 15.938], [-19.653, 2.158, 15.964], [-15.89, 6.651, 19.07], [-17.789, 5.201, 19.086], [-16.58, 7.022, 15.825], [-14.999, 4.715, 16.221], [-12.588, 6.628, 19.579], [-14.378, 5.205, 20.288], [-13.231, 6.944, 15.906], [-11.509, 4.575, 16.229], [-9.332, 6.505, 18.849], [-10.795, 5.107, 20.161], [-9.9, 6.929, 15.889], [-8.041, 4.666, 15.894], [-3.659, 7.564, 18.677], [-7.64, 4.78, 18.18], [-5.018, 4.859, 15.841], [-3.369, 2.571, 16.09], [-0.192, 7.09, 18.818], [-2.25, 5.689, 19.272], [-1.659, 4.719, 15.875], [-0.016, 2.253, 16.122], [3.309, 7.007, 18.757], [1.497, 5.481, 19.39], [1.674, 4.412, 15.884], [0.008, 0.0, 13.908], [-1.658, 2.328, 14.013], [-3.311, 0.007, 13.892], [-4.961, 2.331, 13.973], [-6.576, 0.009, 13.856], [-8.2, 2.33, 13.952], [-9.9, 0.013, 13.997], [-11.555, 2.318, 13.926], [-13.215, 0.008, 14.023], [-14.864, 2.323, 13.906], [-16.53, 0.015, 13.982], [-18.164, 2.324, 13.865], [-19.756, -0.012, 13.967], [-21.432, 2.288, 13.921], [-23.044, -0.019, 13.934], [-24.716, 2.3, 14.014], [-24.73, 4.628, 11.615], [0.0, 2.314, 11.615], [-1.649, 0.0, 11.615], [-3.297, 2.314, 11.615], [-4.946, 0.0, 11.615], [-6.594, 2.314, 11.615], [-8.243, 0.0, 11.615], [-9.892, 2.314, 11.615], [-11.54, 0.0, 11.615], [-13.189, 2.314, 11.615], [-14.838, 0.0, 11.615], [-16.486, 2.314, 11.615], [-18.135, 0.0, 11.615], [-19.784, 2.314, 11.615], [-21.432, 0.0, 11.615], [-23.081, 2.314, 11.615], [-23.081, 4.628, 9.223], [-24.73, 2.314, 9.223], [0.0, 4.628, 9.223], [-1.649, 2.314, 9.223], [-3.297, 0.0, 9.223], [-4.946, 2.314, 9.223], [-6.594, 0.0, 9.223], [-8.243, 2.314, 9.223], [-9.892, 0.0, 9.223], [-11.54, 2.314, 9.223], [-13.189, 0.0, 9.223], [-14.838, 2.314, 9.223], [-16.486, 0.0, 9.223], [-18.135, 2.314, 9.223], [-19.784, 0.0, 9.223], [-21.432, 2.314, 9.223], [-21.432, 4.628, 7.0], [-23.081, 2.314, 7.0], [-24.73, 4.628, 7.0], [0.0, 2.314, 7.0], [-1.649, 4.628, 7.0], [-3.297, 2.314, 7.0], [-4.946, 4.628, 7.0], [-6.594, 2.314, 7.0], [-8.243, 0.0, 7.0], [-9.892, 2.314, 7.0], [-11.54, 0.0, 7.0], [-13.189, 2.314, 7.0], [-14.838, 0.0, 7.0], [-16.486, 2.314, 7.0], [-18.135, 0.0, 7.0], [-19.784, 2.314, 7.0]]}, "structure_after_dft": {"cell_A": [[0.0, 4.628, 0.0], [-26.378, 0.0, 0.0], [0.0, 0.0, 27.288]], "symbols": ["Ge", "Ge", "Se", "Se", "Ge", "Ge", "Se", "Se", "Ge", "Ge", "Se", "Se", "Ge", "Ge", "Se", "Se", "Ge", "Ge", "Se", "Se", "Ge", "Ge", "Se", "Se", "Ge", "Ge", "Se", "Se", "Ta", "Ta", "Ta", "Ta", "Ta", "Ta", "Ta", "Ta", "Ta", "Ta", "Ta", "Ta", "Ta", "Ta", "Ta", "Ta", "Ta", "Ta", "Ta", "Ta", "Ta", "Ta", "Ta", "Ta", "Ta", "Ta", "Ta", "Ta", "Ta", "Ta", "Ta", "Ta", "Ta", "Ta", "Ta", "Ta", "Ta", "Ta", "Ta", "Ta", "Ta", "Ta", "Ta", "Ta", "Ta", "Ta", "Ta", "Ta", "Ta", "Ta", "Ta", "Ta", "Ta", "Ta", "Ta", "Ta", "Ta", "Ta", "Ta", "Ta", "Ta", "Ta", "Ta", "Ta"], "positions_A": [[-22.998, 2.338, 16.108], [-19.214, 6.684, 18.365], [-21.228, 6.111, 19.496], [-21.322, 4.648, 15.896], [-19.648, 2.236, 15.913], [-15.753, 5.329, 18.593], [-18.127, 4.484, 18.718], [-16.612, 7.136, 15.869], [-14.941, 4.777, 16.114], [-12.731, 5.104, 19.368], [-14.542, 3.565, 19.75], [-13.204, 7.074, 15.954], [-11.477, 4.768, 16.231], [-9.994, 5.572, 18.726], [-10.865, 3.968, 20.345], [-9.84, 7.095, 15.843], [-8.083, 4.69, 15.872], [-3.362, 7.678, 18.709], [-7.885, 4.393, 18.171], [-5.051, 4.776, 15.901], [-3.368, 2.549, 16.152], [-0.154, 7.334, 18.714], [-1.992, 5.756, 19.318], [-1.665, 4.786, 15.891], [-0.035, 2.384, 16.116], [3.373, 7.568, 18.676], [1.699, 5.956, 19.426], [1.667, 4.682, 15.892], [-0.01, -0.006, 13.903], [-1.675, 2.328, 13.985], [-3.311, 0.016, 13.908], [-4.939, 2.341, 14.026], [-6.564, 0.019, 13.87], [-8.186, 2.338, 13.932], [-9.935, 0.028, 13.97], [-11.565, 2.328, 13.921], [-13.213, 0.019, 14.026], [-14.849, 2.334, 13.921], [-16.505, 0.027, 13.98], [-18.128, 2.326, 13.865], [-19.726, -0.005, 13.923], [-21.443, 2.3, 13.949], [-23.069, -0.022, 13.908], [-24.744, 2.306, 14.004], [-24.73, 4.628, 11.608], [0.0, 2.314, 11.608], [-1.649, 0.0, 11.608], [-3.297, 2.314, 11.608], [-4.946, 0.0, 11.608], [-6.594, 2.314, 11.608], [-8.243, 0.0, 11.608], [-9.892, 2.314, 11.608], [-11.54, 0.0, 11.608], [-13.189, 2.314, 11.608], [-14.838, 0.0, 11.608], [-16.486, 2.314, 11.608], [-18.135, 0.0, 11.608], [-19.784, 2.314, 11.608], [-21.432, 0.0, 11.608], [-23.081, 2.314, 11.608], [-23.081, 4.628, 9.29], [-24.73, 2.314, 9.29], [0.0, 4.628, 9.29], [-1.649, 2.314, 9.29], [-3.297, 0.0, 9.29], [-4.946, 2.314, 9.29], [-6.594, 0.0, 9.29], [-8.243, 2.314, 9.29], [-9.892, 0.0, 9.29], [-11.54, 2.314, 9.29], [-13.189, 0.0, 9.29], [-14.838, 2.314, 9.29], [-16.486, 0.0, 9.29], [-18.135, 2.314, 9.29], [-19.784, 0.0, 9.29], [-21.432, 2.314, 9.29], [-21.432, 4.628, 7.048], [-23.081, 2.314, 7.048], [-24.73, 4.628, 7.048], [0.0, 2.314, 7.048], [-1.649, 4.628, 7.048], [-3.297, 2.314, 7.048], [-4.946, 4.628, 7.048], [-6.594, 2.314, 7.048], [-8.243, 0.0, 7.048], [-9.892, 2.314, 7.048], [-11.54, 0.0, 7.048], [-13.189, 2.314, 7.048], [-14.838, 0.0, 7.048], [-16.486, 2.314, 7.048], [-18.135, 0.0, 7.048], [-19.784, 2.314, 7.048]]}}, {"contact_thickness": "5 planes", "contact_strains": [0.0004, -0.0071], "area_A2": 122.07, "weight": 0.5, "values": {"electron_barrier_eV": 1.173, "hole_barrier_eV": 0.697, "work_function_of_slab_underside_eV": 4.964, "vacuum_level_change_on_adding_sheet_eV": 0.333, "rigid_work_of_separation_J_per_m2": 4.584, "spacing_between_outer_planes_A": 2.057}, "largest_force_eV_per_A": 0.03, "structure_from_learned_potential": {"cell_A": [[0.0, 4.628, 0.0], [-26.378, 0.0, 0.0], [0.0, 0.0, 28.684]], "symbols": ["Ge", "Ge", "Se", "Se", "Ge", "Ge", "Se", "Se", "Ge", "Ge", "Se", "Se", "Ge", "Ge", "Se", "Se", "Ge", "Ge", "Se", "Se", "Ge", "Ge", "Se", "Se", "Ge", "Ge", "Se", "Se", "Ta", "Ta", "Ta", "Ta", "Ta", "Ta", "Ta", "Ta", "Ta", "Ta", "Ta", "Ta", "Ta", "Ta", "Ta", "Ta", "Ta", "Ta", "Ta", "Ta", "Ta", "Ta", "Ta", "Ta", "Ta", "Ta", "Ta", "Ta", "Ta", "Ta", "Ta", "Ta", "Ta", "Ta", "Ta", "Ta", "Ta", "Ta", "Ta", "Ta", "Ta", "Ta", "Ta", "Ta", "Ta", "Ta", "Ta", "Ta", "Ta", "Ta", "Ta", "Ta", "Ta", "Ta", "Ta", "Ta", "Ta", "Ta", "Ta", "Ta", "Ta", "Ta", "Ta", "Ta", "Ta", "Ta", "Ta", "Ta", "Ta", "Ta", "Ta", "Ta", "Ta", "Ta", "Ta", "Ta", "Ta", "Ta", "Ta", "Ta"], "positions_A": [[-39.434, 2.506, 18.483], [-38.503, 7.422, 21.064], [-40.216, 5.758, 21.651], [-37.874, 4.9, 18.145], [-36.262, 2.634, 18.708], [-33.977, 7.293, 21.057], [-36.246, 5.896, 20.999], [-34.634, 4.828, 18.153], [-33.014, 2.482, 18.487], [-30.235, 6.977, 21.033], [-32.265, 5.575, 21.517], [-31.27, 4.602, 18.211], [-29.632, 2.234, 18.384], [-26.716, 6.789, 21.091], [-28.493, 5.226, 21.422], [-26.485, 7.018, 18.207], [-24.799, 4.698, 18.391], [-22.934, 6.791, 21.054], [-24.84, 5.084, 20.856], [-23.007, 6.964, 18.199], [-19.858, 2.239, 18.343], [-19.481, 6.914, 21.031], [-21.216, 5.165, 21.326], [-18.187, 4.497, 18.205], [-16.489, 2.264, 18.476], [-15.885, 7.138, 21.173], [-17.59, 5.48, 21.684], [-14.798, 4.677, 18.211], [-0.064, 0.018, 16.371], [-1.713, 2.326, 16.286], [-3.274, 0.004, 16.268], [-4.984, 2.322, 16.346], [-6.599, 0.01, 16.235], [-8.269, 2.36, 16.345], [-9.879, 0.047, 16.178], [-11.492, 2.362, 16.314], [-13.156, 0.004, 16.221], [-14.79, 2.314, 16.386], [-16.465, -0.024, 16.258], [-18.109, 2.285, 16.322], [-19.818, -0.02, 16.272], [-21.403, 2.303, 16.271], [-23.071, 0.001, 16.41], [-24.749, 2.317, 16.229], [-24.73, 4.628, 13.966], [0.0, 2.314, 13.966], [-1.649, 0.0, 13.966], [-3.297, 2.314, 13.966], [-4.946, 0.0, 13.966], [-6.594, 2.314, 13.966], [-8.243, 0.0, 13.966], [-9.892, 2.314, 13.966], [-11.54, 0.0, 13.966], [-13.189, 2.314, 13.966], [-14.838, 0.0, 13.966], [-16.486, 2.314, 13.966], [-18.135, 0.0, 13.966], [-19.784, 2.314, 13.966], [-21.432, 0.0, 13.966], [-23.081, 2.314, 13.966], [-23.081, 4.628, 11.613], [-24.73, 2.314, 11.613], [0.0, 4.628, 11.613], [-1.649, 2.314, 11.613], [-3.297, 0.0, 11.613], [-4.946, 2.314, 11.613], [-6.594, 0.0, 11.613], [-8.243, 2.314, 11.613], [-9.892, 0.0, 11.613], [-11.54, 2.314, 11.613], [-13.189, 0.0, 11.613], [-14.838, 2.314, 11.613], [-16.486, 0.0, 11.613], [-18.135, 2.314, 11.613], [-19.784, 0.0, 11.613], [-21.432, 2.314, 11.613], [-21.432, 4.628, 9.219], [-23.081, 2.314, 9.219], [-24.73, 4.628, 9.219], [0.0, 2.314, 9.219], [-1.649, 4.628, 9.219], [-3.297, 2.314, 9.219], [-4.946, 4.628, 9.219], [-6.594, 2.314, 9.219], [-8.243, 0.0, 9.219], [-9.892, 2.314, 9.219], [-11.54, 0.0, 9.219], [-13.189, 2.314, 9.219], [-14.838, 0.0, 9.219], [-16.486, 2.314, 9.219], [-18.135, 0.0, 9.219], [-19.784, 2.314, 9.219], [-19.784, 4.628, 7.0], [-21.432, 2.314, 7.0], [-23.081, 4.628, 7.0], [-24.73, 2.314, 7.0], [0.0, 4.628, 7.0], [-1.649, 2.314, 7.0], [-3.297, 4.628, 7.0], [-4.946, 2.314, 7.0], [-6.594, 0.0, 7.0], [-8.243, 2.314, 7.0], [-9.892, 0.0, 7.0], [-11.54, 2.314, 7.0], [-13.189, 0.0, 7.0], [-14.838, 2.314, 7.0], [-16.486, 0.0, 7.0], [-18.135, 2.314, 7.0]]}, "structure_after_dft": {"cell_A": [[0.0, 4.628, 0.0], [-26.378, 0.0, 0.0], [0.0, 0.0, 28.684]], "symbols": ["Ge", "Ge", "Se", "Se", "Ge", "Ge", "Se", "Se", "Ge", "Ge", "Se", "Se", "Ge", "Ge", "Se", "Se", "Ge", "Ge", "Se", "Se", "Ge", "Ge", "Se", "Se", "Ge", "Ge", "Se", "Se", "Ta", "Ta", "Ta", "Ta", "Ta", "Ta", "Ta", "Ta", "Ta", "Ta", "Ta", "Ta", "Ta", "Ta", "Ta", "Ta", "Ta", "Ta", "Ta", "Ta", "Ta", "Ta", "Ta", "Ta", "Ta", "Ta", "Ta", "Ta", "Ta", "Ta", "Ta", "Ta", "Ta", "Ta", "Ta", "Ta", "Ta", "Ta", "Ta", "Ta", "Ta", "Ta", "Ta", "Ta", "Ta", "Ta", "Ta", "Ta", "Ta", "Ta", "Ta", "Ta", "Ta", "Ta", "Ta", "Ta", "Ta", "Ta", "Ta", "Ta", "Ta", "Ta", "Ta", "Ta", "Ta", "Ta", "Ta", "Ta", "Ta", "Ta", "Ta", "Ta", "Ta", "Ta", "Ta", "Ta", "Ta", "Ta", "Ta", "Ta"], "positions_A": [[-39.552, 2.742, 18.398], [-39.097, 7.903, 20.876], [-40.544, 6.036, 21.619], [-37.943, 5.112, 18.228], [-36.271, 2.72, 18.351], [-33.397, 7.734, 20.944], [-36.445, 7.324, 20.677], [-34.574, 5.1, 18.268], [-32.912, 2.764, 18.418], [-30.051, 7.236, 20.97], [-32.018, 5.769, 21.559], [-31.197, 4.982, 18.212], [-29.61, 2.583, 18.369], [-26.619, 7.238, 21.126], [-28.344, 5.598, 21.512], [-26.456, 6.706, 18.208], [-24.736, 4.5, 18.449], [-23.124, 7.32, 21.15], [-24.842, 5.797, 21.861], [-23.018, 6.723, 18.201], [-19.873, 2.529, 18.362], [-19.645, 7.353, 20.97], [-21.36, 5.74, 21.549], [-18.248, 4.873, 18.219], [-16.519, 2.604, 18.447], [-16.122, 7.461, 21.074], [-17.835, 5.881, 21.677], [-14.858, 4.968, 18.222], [-0.017, -0.039, 16.293], [-1.682, 2.299, 16.257], [-3.264, 0.003, 16.237], [-4.961, 2.339, 16.239], [-6.601, 0.022, 16.243], [-8.233, 2.343, 16.266], [-9.883, 0.03, 16.262], [-11.539, 2.348, 16.241], [-13.177, 0.024, 16.224], [-14.829, 2.343, 16.278], [-16.484, 0.011, 16.234], [-18.12, 2.326, 16.266], [-19.824, -0.005, 16.238], [-21.407, 2.297, 16.254], [-23.071, -0.037, 16.297], [-24.735, 2.278, 16.237], [-24.73, 4.628, 13.928], [0.0, 2.314, 13.928], [-1.649, 0.0, 13.928], [-3.297, 2.314, 13.928], [-4.946, 0.0, 13.928], [-6.594, 2.314, 13.928], [-8.243, 0.0, 13.928], [-9.892, 2.314, 13.928], [-11.54, 0.0, 13.928], [-13.189, 2.314, 13.928], [-14.838, 0.0, 13.928], [-16.486, 2.314, 13.928], [-18.135, 0.0, 13.928], [-19.784, 2.314, 13.928], [-21.432, 0.0, 13.928], [-23.081, 2.314, 13.928], [-23.081, 4.628, 11.605], [-24.73, 2.314, 11.605], [0.0, 4.628, 11.605], [-1.649, 2.314, 11.605], [-3.297, 0.0, 11.605], [-4.946, 2.314, 11.605], [-6.594, 0.0, 11.605], [-8.243, 2.314, 11.605], [-9.892, 0.0, 11.605], [-11.54, 2.314, 11.605], [-13.189, 0.0, 11.605], [-14.838, 2.314, 11.605], [-16.486, 0.0, 11.605], [-18.135, 2.314, 11.605], [-19.784, 0.0, 11.605], [-21.432, 2.314, 11.605], [-21.432, 4.628, 9.266], [-23.081, 2.314, 9.266], [-24.73, 4.628, 9.266], [0.0, 2.314, 9.266], [-1.649, 4.628, 9.266], [-3.297, 2.314, 9.266], [-4.946, 4.628, 9.266], [-6.594, 2.314, 9.266], [-8.243, 0.0, 9.266], [-9.892, 2.314, 9.266], [-11.54, 0.0, 9.266], [-13.189, 2.314, 9.266], [-14.838, 0.0, 9.266], [-16.486, 2.314, 9.266], [-18.135, 0.0, 9.266], [-19.784, 2.314, 9.266], [-19.784, 4.628, 7.03], [-21.432, 2.314, 7.03], [-23.081, 4.628, 7.03], [-24.73, 2.314, 7.03], [0.0, 4.628, 7.03], [-1.649, 2.314, 7.03], [-3.297, 4.628, 7.03], [-4.946, 2.314, 7.03], [-6.594, 0.0, 7.03], [-8.243, 2.314, 7.03], [-9.892, 0.0, 7.03], [-11.54, 2.314, 7.03], [-13.189, 0.0, 7.03], [-14.838, 2.314, 7.03], [-16.486, 0.0, 7.03], [-18.135, 2.314, 7.03]]}}], "notes_on_the_results": {"notes": ["a bond in the sheet has changed by over 10%, so the barriers only say where the free sheet's edges would lie"]}, "run_times": ["starting structure from the learned potential PET-MAD, 2 runs (92 to 108 atoms): 119 to 133 s each on 16 vCPUs (AMD EPYC).", "r²SCAN+rVV10 relaxation in our DFT code, 2 runs (92 atoms): 5,666 to 5,702 s each on 16 vCPUs (AMD EPYC, Intel Xeon).", "r²SCAN+rVV10 single point in our DFT code, 2 runs (92 to 108 atoms): 170 to 333 s each on 60 vCPUs (AMD EPYC, Intel Xeon).", "r²SCAN+rVV10 single points on the whole and its two parts in our DFT code (92 atoms): 557 s on 16 vCPUs (AMD EPYC).", "r²SCAN+rVV10 relaxation in our DFT code, 2 runs (108 atoms): 2,567 to 5,536 s each on 60 vCPUs (Intel Xeon).", "r²SCAN+rVV10 single points on the whole and its two parts in our DFT code (108 atoms): 500 s on 60 vCPUs (AMD EPYC)."]}